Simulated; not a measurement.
{"material": "amorphous SiO₂/largely crystalline HfO₂ with an oxide layer of Po, at 3.6×10¹⁴ cations/cm²", "family": "thinner and thicker dipole layers between amorphous silica and largely crystalline hafnia", "design": {"dopant": "Po", "codopant": null, "share": 50, "cations": 4}, "added_cations_1e14_per_cm2": {"Po": 3.63}, "method": "Learned potentials made this structure. NEP89 quenched the two films, and PET-MAD relaxed them, and then, with every mass set to 25 u, melted the middle of the stack at 5000 K, held it at 3200 K for 4.5 ps, cooled it to 1400 K in 9 ps and then to 100 K, and relaxed it. r²SCAN at 500 eV (PAW, Γ point, dipole correction) then relaxed it for up to 12 steps, towards 0.12 eV/Å. Atoms tagged 0 stayed where the potentials put them, and those tagged 2 moved as one body. The undoped stacks' and crystalline oxides' values were calculated beforehand in the DFT code, with the same PAW files. A threshold shift is the vacuum step of a blank, which is the same stack with a layer of HfO₂, less this stack's. The blank's layer has as many cations as this one. What HSE06 adds to the blank is taken from a blank with eight. No cell was tested for whether bonds still join the silica to the hafnia.", "check_against_measurements": "At this dose the method failed its check. With La, Al and Y, mean shifts from the blank were 0.165 V off, where predicting no shift gives 0.166, though the three came out in the measured order. From the stack with no layer, which wasn't the check's zero, they were 0.05 V off. The measured values were interpolated or scaled from other doses, and the other elements and quantities are unchecked at this one. No measured shift was compared for Po.", "limits": "There is no silicon channel, gate metal or fixed charge, and the layer was put at the interface by hand. The potentials have no explicit long-range electrostatics. PET-MAD's energies favour large dipoles more than r²SCAN's do, so it probably exaggerates differences between layers. The slab's free faces can set its gap. The melt's height is fixed by an assumed volume for each oxide, which the added thickness mostly repeats.", "note": "This is one small glass. Its step scatters from glass to glass by 0.6 to 1.2 V, depending on the layer, so only the mean of many is a prediction. A state's shares are as the DFT code divides it among the atoms, and another division would give other shares.", "zero_of_the_shifts": "The blank only adds HfO₂ to HfO₂, which should shift nothing, yet its vacuum step lies 0.21 ± 0.05 V from that of the stack with no layer, for an unknown cause. So the zero of these shifts is unsure by about that much, and those from the blank were mostly more negative than the measured ones.", "threshold_shift_of_all_cells_V": {"mean": -0.795, "standard_error": 0.072, "cells": 125, "mean_from_the_stack_with_no_layer": -0.567}, "r2SCAN": {"vacuum_step_hafnia_less_silica_eV": -0.973, "slab_gap_eV": 3.547, "highest_filled_state_shares": {"O": 0.94, "Si": 0.02, "Hf": 0.03, "Po": 0.02}, "lowest_empty_state_shares": {"O": 0.47, "Si": 0.03, "Hf": 0.08, "Po": 0.42}, "threshold_shift_V": -1.107, "largest_force_left_eV_per_angstrom": 1.168, "dopants": {"Po": {"effective_coordination_number": 4.05, "oxygen_bond_angstrom": 2.098, "share_of_its_oxygens_on_Si": 0.5, "share_of_its_oxygens_on_Hf": 0.36}}, "Si_O_Si_bridges": 42, "oxygens_on_one_Si": 12, "O_O_bonds": 0}, "structure_from_the_learned_potentials": {"cell_angstrom": [10.5, 10.5, 28.0], "elements": "O O O O O Si O Si O O O O Si O Si O Si O Si O O O O Si O Si Si Si O Si O O O Si O Si Si O Si Si O O Si O O Si O Si O O O O O O O Si Si O O O O Si O O O O O O Si O O Si O Hf O O O O Hf Hf O O Hf O O Hf O O Hf O Hf O O O O O Hf O Hf O O O O O O O Hf O O O Hf Hf Hf O O Hf O Hf Hf O O O Hf Hf Hf O O O O O O Hf Hf Hf O O Hf O O O O O O Hf O Po Po O Po O Po O O O O O", "tags": "000101110101011001100000000101101110000000101101110011000101111110111101122221211211221121212222121122221221211221121212221111222112111211111212111111111111", "positions_angstrom": [[1.98, 3.914, 7.847], [7.871, 2.614, 7.965], [5.545, 5.747, 6.469], [3.061, 8.708, 9.748], [4.013, 0.08, 5.889], [2.413, 1.555, 11.927], [4.28, 6.366, 9.342], [1.896, 4.36, 11.164], [9.98, 6.447, 5.087], [0.414, 9.433, 14.59], [4.756, 4.007, 8.237], [3.97, 1.836, 12.317], [0.583, 4.335, 8.577], [5.502, 8.368, 10.43], [9.476, 9.216, 15.334], [0.914, 9.46, 8.827], [7.845, 2.907, 6.35], [1.914, 5.083, 12.608], [2.334, 10.102, 9.332], [8.814, 4.104, 5.829], [8.344, 1.584, 5.515], [6.611, 7.559, 8.146], [1.002, 4.284, 5.433], [5.262, 9.753, 6.505], [1.362, 9.98, 6.313], [8.335, 0.04, 6.037], [10.143, 5.045, 5.928], [7.085, 9.895, 13.456], [5.351, 8.254, 5.882], [10.384, 2.927, 16.078], [6.427, 8.416, 13.656], [2.798, 0.661, 8.141], [6.352, 3.016, 12.624], [7.572, 0.386, 10.516], [1.535, 2.821, 11.437], [9.176, 7.733, 5.726], [5.084, 4.227, 6.667], [10.095, 8.07, 7.022], [2.203, 3.553, 6.259], [0.196, 9.522, 7.378], [6.27, 3.27, 6.099], [4.989, 9.603, 8.092], [5.249, 1.997, 13.354], [9.394, 0.018, 7.292], [8.955, 1.091, 10.033], [4.55, 4.789, 9.622], [2.123, 1.965, 5.954], [4.059, 7.612, 10.384], [7.696, 10.139, 11.945], [5.867, 4.42, 10.494], [6.756, 10.362, 6.376], [8.835, 9.25, 5.108], [3.769, 6.937, 11.808], [7.316, 9.809, 9.355], [10.26, 2.956, 8.749], [2.582, 0.539, 6.541], [6.294, 7.138, 6.599], [3.677, 2.441, 17.236], [7.734, 7.048, 5.918], [1.497, 2.735, 15.712], [8.206, 3.485, 10.495], [6.695, 3.144, 11.035], [6.449, 1.591, 10.51], [2.499, 9.12, 12.717], [2.25, 0.49, 10.677], [10.331, 5.324, 7.53], [3.343, 4.23, 10.482], [0.882, 4.98, 10.034], [8.822, 2.539, 9.297], [9.207, 2.004, 15.58], [3.7, 4.014, 5.851], [6.107, 8.827, 9.01], [1.771, 5.802, 15.506], [1.763, 7.399, 21.385], [5.261, 0.716, 22.913], [0.013, 1.03, 21.086], [5.26, 3.523, 22.851], [1.642, 4.806, 18.695], [8.764, 2.149, 21.38], [5.308, 1.057, 17.665], [8.694, 7.733, 19.314], [1.761, 0.717, 22.908], [3.566, 3.738, 18.815], [5.255, 10.158, 19.099], [5.264, 8.776, 22.859], [5.264, 7.4, 21.389], [9.05, 7.701, 15.438], [8.698, 2.472, 19.207], [3.514, 10.065, 22.484], [1.79, 7.669, 19.248], [0.015, 10.067, 22.482], [8.74, 5.042, 18.777], [3.512, 1.031, 21.093], [8.763, 5.964, 22.91], [5.258, 5.963, 22.912], [7.017, 8.808, 20.908], [2.027, 1.243, 17.507], [0.013, 6.283, 21.09], [8.565, 1.086, 17.468], [5.266, 7.65, 19.184], [1.761, 5.963, 22.906], [3.512, 6.284, 21.09], [1.759, 3.524, 22.845], [7.012, 6.284, 21.097], [3.607, 10.437, 17.189], [3.506, 3.553, 20.895], [0.01, 4.812, 22.475], [7.009, 7.544, 17.254], [0.012, 8.804, 20.904], [7.836, 5.646, 14.79], [10.284, 3.867, 18.834], [3.509, 4.813, 22.476], [5.262, 2.149, 21.384], [0.073, 2.131, 17.599], [6.926, 10.356, 17.185], [7.014, 10.066, 22.488], [5.224, 2.403, 19.265], [1.762, 2.148, 21.377], [7.049, 8.962, 18.773], [1.766, 8.774, 22.854], [8.761, 3.525, 22.849], [0.008, 3.554, 20.892], [1.826, 6.401, 17.45], [5.323, 6.375, 17.48], [10.34, 8.828, 18.729], [8.767, 10.234, 19.024], [7.011, 3.558, 20.898], [7.013, 1.034, 21.099], [8.764, 8.776, 22.862], [3.509, 7.569, 17.3], [0.474, 7.508, 12.529], [7.011, 4.814, 22.481], [6.993, 3.845, 18.735], [3.476, 9.006, 18.743], [6.931, 2.356, 17.359], [8.768, 0.717, 22.91], [8.576, 6.21, 16.69], [2.034, 2.268, 19.232], [8.353, 10.033, 14.454], [10.47, 7.144, 17.476], [1.548, 10.094, 18.571], [3.521, 8.807, 20.903], [5.212, 4.974, 19.018], [8.764, 7.403, 21.39], [4.779, 2.665, 14.734], [0.587, 9.721, 12.585], [2.271, 7.096, 13.305], [10.015, 4.415, 16.629], [6.347, 6.331, 13.715], [9.758, 9.881, 16.805], [3.148, 4.18, 15.19], [5.967, 0.556, 13.657], [4.948, 6.14, 15.16], [1.565, 0.99, 13.172], [3.634, 4.961, 17.068], [6.85, 5.057, 17.108]]}, "structure_after_r2SCAN": {"cell_angstrom": [10.5, 10.5, 28.0], "elements": "O O O O O Si O Si O O O O Si O Si O Si O Si O O O O Si O Si Si Si O Si O O O Si O Si Si O Si Si O O Si O O Si O Si O O O O O O O Si Si O O O O Si O O O O O O Si O O Si O Hf O O O O Hf Hf O O Hf O O Hf O O Hf O Hf O O O O O Hf O Hf O O O O O O O Hf O O O Hf Hf Hf O O Hf O Hf Hf O O O Hf Hf Hf O O O O O O Hf Hf Hf O O Hf O O O O O O Hf O Po Po O Po O Po O O O O O", "tags": "000101110101011001100000000101101110000000101101110011000101111110111101122221211211221121212222121122221221211221121212221111222112111211111212111111111111", "positions_angstrom": [[1.98, 3.914, 7.847], [7.871, 2.614, 7.965], [5.545, 5.747, 6.469], [3.06, 8.743, 9.775], [4.013, 0.08, 5.889], [2.238, 1.579, 11.875], [4.163, 6.382, 9.322], [1.86, 4.34, 11.115], [9.98, 6.447, 5.087], [0.062, 9.306, 14.444], [4.756, 4.007, 8.237], [3.787, 1.918, 12.196], [0.583, 4.335, 8.577], [5.494, 8.319, 10.425], [9.157, 9.56, 15.238], [0.914, 9.46, 8.827], [7.845, 2.907, 6.35], [1.895, 5.004, 12.578], [2.319, 10.109, 9.326], [8.814, 4.104, 5.829], [8.344, 1.584, 5.515], [6.611, 7.559, 8.146], [1.002, 4.284, 5.433], [5.262, 9.753, 6.505], [1.362, 9.98, 6.313], [8.335, 0.04, 6.037], [10.143, 5.045, 5.928], [6.833, 10.191, 13.415], [5.351, 8.254, 5.882], [9.508, 3.227, 15.797], [6.187, 8.728, 13.621], [2.798, 0.661, 8.141], [6.15, 3.134, 12.545], [7.444, 0.502, 10.445], [1.374, 2.817, 11.292], [9.176, 7.733, 5.726], [5.084, 4.227, 6.667], [10.095, 8.07, 7.022], [2.203, 3.553, 6.259], [0.196, 9.522, 7.378], [6.27, 3.27, 6.099], [4.989, 9.603, 8.092], [4.982, 2.212, 13.286], [9.394, 0.018, 7.292], [8.882, 1.139, 10.042], [4.497, 4.82, 9.595], [2.123, 1.965, 5.954], [4.023, 7.613, 10.392], [7.425, 10.338, 11.9], [5.851, 4.568, 10.447], [6.756, 10.362, 6.376], [8.835, 9.25, 5.108], [3.729, 6.989, 11.837], [7.258, 9.854, 9.342], [10.26, 2.956, 8.749], [2.582, 0.539, 6.541], [6.294, 7.138, 6.599], [2.598, 2.57, 16.773], [7.734, 7.048, 5.918], [0.465, 2.863, 15.171], [8.164, 3.539, 10.493], [6.619, 3.25, 10.985], [6.355, 1.733, 10.373], [2.41, 9.138, 12.949], [2.139, 0.445, 10.69], [10.331, 5.324, 7.53], [3.323, 4.194, 10.462], [0.88, 5.04, 10.004], [8.803, 2.588, 9.306], [8.215, 2.402, 15.402], [3.7, 4.014, 5.851], [6.092, 8.817, 9.014], [1.129, 5.803, 15.187], [0.96, 7.514, 21.08], [4.458, 0.831, 22.607], [-0.79, 1.144, 20.781], [4.457, 3.638, 22.545], [0.907, 4.93, 18.391], [7.961, 2.264, 21.075], [4.475, 1.162, 17.296], [7.932, 7.843, 18.957], [0.958, 0.831, 22.602], [2.754, 3.846, 18.5], [4.489, 10.285, 18.731], [4.461, 8.891, 22.554], [4.461, 7.515, 21.084], [8.322, 8.266, 15.658], [7.896, 2.607, 18.901], [2.711, 10.179, 22.179], [1.064, 7.749, 18.959], [-0.788, 10.181, 22.177], [7.949, 5.199, 18.594], [2.709, 1.145, 20.787], [7.96, 6.078, 22.605], [4.455, 6.077, 22.607], [6.214, 8.923, 20.602], [0.984, 1.175, 17.302], [-0.79, 6.397, 20.785], [7.74, 1.36, 17.171], [4.438, 7.773, 18.906], [0.958, 6.077, 22.6], [2.709, 6.398, 20.785], [0.956, 3.638, 22.54], [6.209, 6.399, 20.792], [2.71, 10.575, 16.947], [2.703, 3.667, 20.59], [-0.793, 4.927, 22.17], [6.156, 7.759, 17.0], [-0.791, 8.918, 20.599], [7.463, 6.044, 14.698], [9.518, 4.068, 18.577], [2.706, 4.928, 22.171], [4.458, 2.263, 21.078], [-0.74, 2.444, 17.305], [6.161, 10.56, 16.843], [6.211, 10.181, 22.183], [4.302, 2.469, 18.898], [0.958, 2.263, 21.071], [6.265, 9.136, 18.457], [0.963, 8.889, 22.549], [7.958, 3.639, 22.544], [-0.795, 3.669, 20.586], [1.126, 6.463, 17.067], [4.555, 6.511, 17.174], [9.636, 8.946, 18.49], [8.023, 10.317, 18.572], [6.208, 3.672, 20.592], [6.21, 1.148, 20.794], [7.961, 8.89, 22.557], [2.729, 7.706, 16.951], [0.502, 7.48, 12.299], [6.208, 4.928, 22.176], [6.186, 4.023, 18.464], [2.714, 9.092, 18.474], [6.058, 2.534, 17.114], [7.964, 0.832, 22.604], [7.863, 6.53, 16.653], [1.202, 2.366, 18.927], [8.157, 10.448, 14.313], [9.825, 7.276, 17.264], [0.841, 10.216, 18.63], [2.718, 8.921, 20.597], [4.412, 5.071, 18.757], [7.961, 7.517, 21.085], [4.33, 2.913, 14.579], [0.541, 9.669, 12.531], [2.152, 7.049, 13.318], [9.297, 4.716, 16.425], [5.98, 6.694, 13.594], [9.654, 10.44, 16.58], [2.328, 3.912, 15.002], [5.704, 0.81, 13.69], [4.515, 6.608, 14.926], [1.39, 1.027, 13.12], [2.972, 5.044, 16.744], [6.136, 5.267, 16.876]]}, "run_times": ["melt and quench of 2 cells with the learned potential PET-MAD, 64 runs (156 atoms): 1,996 to 5,693 s each on 4 vCPUs (AMD EPYC, Intel Xeon).", "r²SCAN relaxation, 128 runs (156 atoms): 351 to 2,498 s each on 16 vCPUs (AMD EPYC, Intel Xeon).", "HSE06 single point, 4 runs (156 atoms): 860 to 1,402 s each on 16 vCPUs (AMD EPYC, Intel Xeon)."]}